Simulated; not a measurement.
{"formula": "YbCuAl", "space_group": "P-62m", "property": "plasma frequency and Fermi velocity", "method": {"name": "r²SCAN", "program": "The DFT code and BoltzTraP2 26.3.1", "known_error": "In our tests on 28 metals, its plasma frequencies missed the measured ones by 13% in the median and were mostly too high, most of all in the magnets Fe and FeSn, at 1.7 and 2.6 times the measured."}, "notes": ["BoltzTraP2 interpolated the bands from 680 irreducible k-points. The sums over the Fermi surface are at 300 K, without spin–orbit coupling. The plasma frequency is Drude's, unscreened. All electrons are taken to have one mean free path λ, which isn't calculated. Correlations that make electrons heavier are left out.", "The remaining notes are on the crystal's structure and ground state.", "r²SCAN binds trivalent Yb too weakly, by about 0.6 eV for each Yb atom beyond its usual error, and divalent YbCl₂ by 0.4, in our tests against measurement. It also puts Yb's filled 4f levels too high, which narrows the gap of a compound of divalent Yb or closes it."], "caution": "The crystal's structure or ground state is in some doubt; see the notes after the results.", "values": {"plasma_frequency_eV": 3.54, "rms_fermi_velocity_1e5_m_per_s": 2.99, "resistivity_times_mean_free_path_1e-16_ohm_m2": 13.0, "lowest_plasma_frequency_eV": 3.16, "highest_plasma_frequency_eV": 4.19, "resistivity_times_mean_free_path_along_best_axis_1e-16_ohm_m2": 9.79, "resistivity_times_mean_free_path_along_worst_axis_1e-16_ohm_m2": 15.5}, "structure": {"cell": {"a": 6.935, "c": 4.038}, "sites": [["Yb", "3f", 0.4176, 0, 0], ["Cu", "1a", 0, 0, 0], ["Cu", "2d", "1/3", "2/3", 0.5], ["Al", "3g", 0.767, 0, 0.5]], "relaxed_in": "r²SCAN", "starting_structure": "a calculated one from the Materials Project"}, "ground_state": {"method": "r²SCAN", "program": "dft", "energy_above_hull_meV_per_atom": 1, "magnetic_order": "none"}, "notes_on_the_results": {"notes": ["The plasma frequency is 3.16 eV in the ab plane and 4.19 along c, with a root mean square of 3.54. On their own k-mesh, these sums have 1.00 states per eV and atom at the Fermi level.", "The resistivity times λ is 15.5 × 10⁻¹⁶ Ω m² in the ab plane and 9.79 along c, with a harmonic mean of 13.0.", "The remaining notes are on the crystal's structure and ground state.", "Spin–orbit coupling takes the ground state's density of states at the Fermi level from 0.98 to 1.75 per eV per atom. So large a change may come from a sharp peak, and is then unreliable."]}, "run_times": {"this_property": ["r²SCAN single point with band energies (9 atoms, 360 k-points, bands at 56 k-points): 53 s on 4 vCPUs (AMD EPYC).", "r²SCAN single point with band energies, 6 runs (9 atoms, 360 k-points): from 21 s (bands at 126 k-points) to 66 s (bands at 680 k-points) on 16 vCPUs (AMD EPYC), summing to 3.7 min.", "BoltzTraP2, band interpolation and Boltzmann transport, 4 runs (9 atoms, 25 bands): from 12 s (56 irreducible k-points) to 21 s (680 irreducible k-points) on 4 vCPUs (AMD EPYC), summing to 62 s.", "Together these used 67 vCPU-minutes."]}}